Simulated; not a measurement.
{"formula": "CsSbS2", "space_group": "P2_1/c", "property": "relaxed structure and ground state", "method": {"name": "PBE", "program": "VASP 6.6.1", "in_general": "The crystal is relaxed with density functional theory in VASP, a plane-wave PAW code, using PBE, a GGA functional, with spin. DFT starts from a learned potential's guess (PET-MAD or PET-OMat) where that lies near the starting structure, and from the starting structure too where the guess goes far. A few collinear magnetic orders are tried wherever a moment survives, and the relaxation keeps the starting symmetry unless such an order lowers it. All this is at 0 K, for perfectly ordered crystals, without zero-point energy, spin–orbit coupling, a Hubbard U or long-range dispersion forces. VASP gives the energies, forces and stresses, and our own optimiser moves the atoms and the cell, with the stress corrected for the finite cutoff."}, "structure": {"cell": {"a": 7.953, "b": 9.916, "c": 7.217, "beta": 102.25}, "sites": [["Cs", "4e", 0.1487, 0.07, 0.2879], ["Sb", "4e", 0.4036, 0.6628, 0.3571], ["S", "4e", 0.1961, 0.7459, 0.5457], ["S", "4e", 0.3137, 0.0685, 0.8072]], "relaxed_in": "PBE", "starting_structure": "a measured one from the Crystallography Open Database", "before_relaxation": {"space_group": "P2_1/c", "cell": {"a": 7.715, "b": 9.784, "c": 7.059, "beta": 101.44}, "sites": [["Cs", "4e", 0.1556, 0.0738, 0.2877], ["Sb", "4e", 0.3987, 0.6651, 0.3505], ["S", "4e", 0.1885, 0.7451, 0.5447], ["S", "4e", 0.3118, 0.0662, 0.8022]]}}, "values": {"volume_Å3_per_atom": 34.76, "density_g_per_cm3": 3.81, "formation_energy_eV_per_atom": -0.742, "band_gap_eV": 1.73, "least_direct_gap_eV": 1.87, "magnetic_order": "none"}, "measured": ["Measured at an unlisted temperature: a = 7.715 Å, b = 9.784 Å, c = 7.059 Å and β = 101.44° (Doklady Akademii Nauk SSSR 251, 603, 1980; COD 1530125). The relaxed volume is 6.5% larger. In the measured cell, the relaxed fractional coordinates put every atom within 0.07 Å of its measured place."], "notes_on_the_results": {"notes": ["Relaxed CsSbS₂: space group P2_1/c, 16 atoms in the primitive cell, 34.76 Å³ per atom, 3.81 g/cm³", "Neighbours: Cs has 8 S at 3.64 to 3.96 Å [1 more S at 4.68 Å]. Sb has 4 S (3 at 2.41 to 2.65 and 1 at 3.08 Å) [SbS₄, with angles of 88 to 172°]. S1 has 2 Sb at 2.49 and 2.65 Å (102° apart) and 4 Cs at 3.64 to 3.70 Å. S2 has 2 Sb at 2.41 and 3.08 Å (92° apart) and 4 Cs at 3.70 to 3.96 Å. The shortest Sb–Sb distance is 3.96 Å.", "Formation energy: −0.742 eV per atom, from bcc Cs (space group Im-3m), rhombohedral Sb (space group R-3m) and orthorhombic S₈ (space group Fddd).", "Magnetism: no moments survive from a start with parallel spins.", "Band gap (PBE): 1.73 eV, indirect, from a point near k = (0.08, 0, 0.35) to the zone-boundary point k = (0.5, 0, 0). The least direct gap is 1.87 eV, at the zone-boundary point k = (0.5, 0, 0). Here k is in the reciprocal axes of the conventional cell."]}, "run_times": {"this_calculation": ["VASP, PBE single point, 2 runs (16 atoms): 40 s (12 k-points, spin-polarised, light settings) and 3.4 min (40 k-points) on 32 vCPUs (AMD EPYC).", "The learned potential PET-OMat, finite-difference Hessian to precondition DFT's relaxation (16 atoms): 10 s on 4 vCPUs (AMD EPYC).", "VASP, PBE relaxation (16 atoms, 12 k-points, 4 steps): 2.3 min on 32 vCPUs (AMD EPYC).", "VASP, PBE single point with band energies (16 atoms, 20 k-points, bands at 107 k-points): 6.2 min on 32 vCPUs (AMD EPYC).", "Together these used 6.7 vCPU-hours."]}}